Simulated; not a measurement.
{"formula": "MgSb2Se4", "space_group": "C2/m", "property": "large polarons", "method": {"name": "r²SCAN+rVV10, by Fröhlich's model and Feynman's solution of it, from the band masses, the Born charges and the vibrations at Γ, with the response to a field in r²SCAN", "program": "dft", "known_error": "In our tests on six simple semiconductors and halides, the electrons' coupling lay within 20% of the value that follows from measurements in five (listed by Devreese, arXiv:cond-mat/0004497) and was half of it in CuCl (whose measured phonon we took from memory), and holes, edges of d or f bands and compounds of Pb, Bi or Po weren't tested."}, "notes": ["Spin–orbit coupling is left out. Where an edge is made of the levels of Sb or Se, other than s levels, it can change that carrier's mass severalfold, and the other values change with the mass.", "Masses are in electron masses, at the polar phonons' energy from each band edge, and α is the Fröhlich coupling. The model leaves out short-range forces, which can trap a carrier whatever its α.", "Here k is in the reciprocal vectors of the cell that is given.", "The remaining notes are on the crystal's structure and ground state.", "Without spin–orbit coupling, a narrow gap in r²SCAN+rVV10 of a compound of Sb, Te, Hg or Tl can be too wide as well as too narrow."], "caution": "Some of these results are doubtful; see the notes after them.", "structure": {"cell": {"a": 13.222, "b": 3.961, "c": 7.781, "beta": 103.13}, "sites": [["Mg", "2a", 0, 0, 0], ["Sb", "4i", 0.2646, 0, 0.7604], ["Se", "4i", 0.1194, 0, 0.3365], ["Se", "4i", 0.3784, 0, 0.0831]], "relaxed_in": "r²SCAN+rVV10", "starting_structure": "a guess, made by putting other elements into another crystal's structure, and relaxing or resizing it with learned potentials"}, "values": {"electron_frohlich_coupling": 0.823, "electron_polaron_binding_meV": 20, "electron_polaron_mass_m_e": 0.29, "hole_frohlich_coupling": 1.41, "hole_polaron_binding_meV": 35, "hole_polaron_mass_m_e": 0.95, "mean_longitudinal_polar_phonon_meV": 24}, "ground_state": {"method": "r²SCAN+rVV10", "program": "dft", "energy_above_hull_meV_per_atom": 9, "magnetic_order": "none"}, "notes_on_the_results": {"notes": ["ε∞ is 8.60 and ε₀ is 20.6, and 1/ε∞ − 1/ε₀, as a mean over directions, is 0.0653. The longitudinal polar modes that screen most lie between 12 and 34 meV.", "Electrons, at the zone-boundary point k = (1, 0, 0): the conductivity mass is 0.25, and α uses ⟨√m⟩² = 0.28. Summed over the polar modes, α is 0.82, and with a mean phonon of 24 meV the length √(ħ/2mω) is 23.8 Å. The polaron is bound by 20.3 meV, and its mass is 0.29. With the band's anisotropy, the coupling is taken to add to the polaron's mass as α = 0.94 would in a round band. By direction and band, the masses run from about 0.15 to 0.69 or more, so one mass stands for them only roughly.", "Holes, at a point near k = (0.01, 0.05, −0.5): the conductivity mass is 0.70, and α uses ⟨√m⟩² = 0.80. Summed over the polar modes, α is 1.41, and with a mean phonon of 24 meV the length √(ħ/2mω) is 14.0 Å. The polaron is bound by 35.0 meV, and its mass is 0.95. With the band's anisotropy, the coupling is taken to add to the polaron's mass as α = 1.69 would in a round band. By direction and band, the masses run from about 0.39 to 2.6 or more, so one mass stands for them only roughly.", "With so narrow a calculated gap, ε∞ and a light band's mass can be far off, and the polarons' values with them."]}, "run_times": {"this_property": ["r²SCAN+rVV10 finite-difference Γ-point phonons with their ground state (7 atoms, 120 k-points): 46 s on 16 vCPUs (AMD EPYC).", "r²SCAN DFPT permittivity and Born charges with their ground state (7 atoms, 120 k-points, further k-points of its own for the field's response): 34 s on 16 vCPUs (AMD EPYC).", "r²SCAN+rVV10 single point with band energies, 2 runs (7 atoms, 60 k-points): 6 s (bands at 393 k-points) and 7 s (bands at 105 k-points) on 16 vCPUs (AMD EPYC).", "r²SCAN+rVV10 single point with band energies (7 atoms, 60 k-points, bands at 1 k-point): 9 s on 4 vCPUs (Intel Xeon).", "Together these used 25 vCPU-minutes."]}}